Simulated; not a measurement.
{"formula": "CuSb2Xe2F16", "space_group": "P2_1/c", "property": "electric field gradients and quadrupole couplings", "method": {"name": "r²SCAN+U+rVV10 (U = 3 eV on Cu)", "program": "dft", "known_error": "In our tests on 74 crystals, none a known magnet or with a U, 83 quadrupole couplings lay typically 10% from the measured ones, but small ones can be far off, and in four salts with nearly degenerate d orbitals Fe's Mössbauer splittings were mostly 1.6 to 3 times too large."}, "notes": ["The gradients are for atoms at rest. Vzz is the tensor's principal value of largest size. A coupling is the size of eQVzz/h, for the isotope's tabulated quadrupole moment Q (Stone, IAEA, INDC(NDS)-0833, 2021). A site's number counts its element's sites in the structure's order.", "Spin–orbit coupling is left out, which can move the gradients at and beside Sb and Xe. In our tests it moved some heavy elements' by next to nothing, and Bi's in Bi₂Se₃ by over half.", "The gradients are those of the magnetic state, whose order, uneven filling of the orbitals or slight distortion can give a site a gradient or an asymmetry that the structure's symmetry forbids. Where it makes a site's atoms differ, the largest is given. An NQR line leaves out the hyperfine field of that order, which would split it.", "The remaining notes are on the crystal's structure and ground state.", "In our tests on five chlorides and bromides, the gap in r²SCAN with a U was up to 1.5 eV too narrow. We have tested no fluoride, whose gap may be several eV too narrow.", "With spin–orbit coupling a gap in r²SCAN+U+rVV10 is usually too narrow, so it needn't be nearer the real one than the gap without.", "r²SCAN+U+rVV10 can choose the wrong magnetic order, or give one to a crystal that really has none."], "caution": "The crystal's structure or ground state is in some doubt; see the notes after the results.", "structure": {"cell": {"a": 5.454, "b": 14.04, "c": 9.121, "beta": 92.96}, "sites": [["Cu", "2a", 0, 0, 0], ["Sb", "4e", 0.4854, 0.0772, 0.7491], ["Xe", "4e", 0.0023, 0.1669, 0.3439], ["F", "4e", 0.0547, 0.2435, 0.5197], ["F", "4e", 0.0637, 0.5882, 0.3532], ["F", "4e", 0.1768, 0.065, 0.6496], ["F", "4e", 0.2028, 0.5871, 0.638], ["F", "4e", 0.3275, 0.0708, 0.9333], ["F", "4e", 0.3522, 0.587, 0.9266], ["F", "4e", 0.4659, 0.2104, 0.7625], ["F", "4e", 0.4673, 0.0554, 0.2455]], "relaxed_in": "r²SCAN+U+rVV10 (U = 3 eV on Cu)", "starting_structure": "a measured one from the Crystallography Open Database"}, "values": {"sites": {"Cu": {"Vzz_1e21_V_per_m2": 27.3, "asymmetry": 0.49, "Vzz_axis": "towards a neighbouring F", "isotope": "63Cu", "quadrupole_coupling_size_MHz": 145, "highest_NQR_line_MHz": 75.3}, "Sb": {"Vzz_1e21_V_per_m2": -5.54, "asymmetry": 0.66, "isotope": "121Sb", "quadrupole_coupling_size_MHz": 72.7, "highest_NQR_line_MHz": 20.3}, "Xe": {"Vzz_1e21_V_per_m2": 259, "asymmetry": 0.02, "isotope": "131Xe", "quadrupole_coupling_size_MHz": 714, "highest_NQR_line_MHz": 357}, "F1": {"Vzz_1e21_V_per_m2": 30.4, "asymmetry": 0.02}, "F2": {"Vzz_1e21_V_per_m2": 21.1, "asymmetry": 0.13}, "F3": {"Vzz_1e21_V_per_m2": 15.8, "asymmetry": 0.04}, "F4": {"Vzz_1e21_V_per_m2": 14.9, "asymmetry": 0.3}, "F5": {"Vzz_1e21_V_per_m2": 15.3, "asymmetry": 0.18}, "F6": {"Vzz_1e21_V_per_m2": 16.1, "asymmetry": 0.01}, "F7": {"Vzz_1e21_V_per_m2": 16.2, "asymmetry": 0.03}, "F8": {"Vzz_1e21_V_per_m2": 16.2, "asymmetry": 0.06}}}, "ground_state": {"method": "r²SCAN+U+rVV10", "program": "dft", "energy_above_hull_meV_per_atom": 1, "magnetic_order": "ferromagnetic", "kind_of_order_is_decided_in_this_method": false}, "notes_on_the_results": {"notes": ["By Löwdin's projections, Cu's d orbitals hold 9.11 electrons, and dxy + dx²−y² − (dxz + dyz)/2 − dz² is +0.79, with z along the axis of Vzz. These counts move charge from anions to cations, so they compare only between sites with like neighbours, and to about 0.03 electron. A positive imbalance makes Vzz more positive, but uneven p orbitals, which aren't counted, often outweigh it.", "The remaining notes are on the crystal's structure and ground state.", "Its volume ends 7% smaller than in the measured structure from which it began. The calculation leaves out thermal and zero-point expansion.", "The magnetic order is undecided, since the lowest states are too close to rank with confidence.", "The electrons with a U may settle in several states, and this is the lowest that a search found in this cell.", "The ground state's band edges weren't searched for again with spin–orbit coupling, so its gap with that may be too wide."]}, "run_times": {"this_property": ["r²SCAN+U+rVV10 single point with electric field gradients (42 atoms, 60 k-points, spin-polarised): 2.7 min on 16 vCPUs (AMD EPYC).", "r²SCAN+U+rVV10 single point (42 atoms, 60 k-points, spin-polarised): 3.5 min on 16 vCPUs (AMD EPYC).", "Together these used 99 vCPU-minutes."]}}